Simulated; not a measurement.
{"formula": "Ca2Pd3Al4Si", "space_group": "P-4m2", "property": "plasma frequency and Fermi velocity", "method": {"name": "r²SCAN", "program": "The DFT code and BoltzTraP2 26.3.1", "known_error": "In our tests on 28 metals, its plasma frequencies missed the measured ones by 13% in the median and were mostly too high, most of all in the magnets Fe and FeSn, at 1.7 and 2.6 times the measured."}, "notes": ["BoltzTraP2 interpolated the bands from 702 irreducible k-points. The sums over the Fermi surface are at 300 K, without spin–orbit coupling. The plasma frequency is Drude's, unscreened. All electrons are taken to have one mean free path λ, which isn't calculated. Correlations that make electrons heavier are left out."], "structure": {"cell": {"a": 4.166, "c": 10.798}, "sites": [["Ca", "2g", 0, 0.5, 0.2485], ["Pd", "1a", 0, 0, 0], ["Pd", "2g", 0, 0.5, 0.6328], ["Al", "1c", 0.5, 0.5, 0.5], ["Al", "1d", 0, 0, 0.5], ["Al", "2g", 0, 0.5, 0.865], ["Si", "1b", 0.5, 0.5, 0]], "relaxed_in": "r²SCAN", "starting_structure": "a calculated one from the Alexandria database"}, "values": {"plasma_frequency_eV": 4.95, "rms_fermi_velocity_1e5_m_per_s": 6.44, "resistivity_times_mean_free_path_1e-16_ohm_m2": 13.4, "lowest_plasma_frequency_eV": 3.04, "highest_plasma_frequency_eV": 5.67, "resistivity_times_mean_free_path_along_best_axis_1e-16_ohm_m2": 10.2, "resistivity_times_mean_free_path_along_worst_axis_1e-16_ohm_m2": 37.0}, "ground_state": {"method": "r²SCAN", "program": "dft", "energy_above_hull_meV_per_atom": 112, "magnetic_order": "none"}, "notes_on_the_results": {"notes": ["The plasma frequency is 5.67 eV in the ab plane and 3.04 along c, with a root mean square of 4.95. On their own k-mesh, these sums have 0.42 states per eV and atom at the Fermi level.", "The resistivity times λ is 10.2 × 10⁻¹⁶ Ω m² in the ab plane and 37.0 along c, with a harmonic mean of 13.4."]}, "run_times": {"this_property": ["r²SCAN single point with band energies (10 atoms, 256 k-points, bands at 50 k-points): 25 s on 4 vCPUs (Intel Xeon).", "r²SCAN single point with band energies, 6 runs (10 atoms, 256 k-points): from 13 s (bands at 126 k-points) to 21 s (bands at 320 k-points) on 16 vCPUs (AMD EPYC), summing to 1.7 min.", "BoltzTraP2, band interpolation and Boltzmann transport, 4 runs (10 atoms, 7 bands): from 7 s (50 irreducible k-points) to 11 s (702 irreducible k-points) on 4 vCPUs (AMD EPYC), summing to 32 s.", "Together these used 30 vCPU-minutes."]}}